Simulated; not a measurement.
{"material": "amorphous Si₃₂Ge₂₅Se₄₃", "nominal_atomic_percent": {"Ge": 25.0, "Se": 43.0, "Si": 32.0}, "how_its_cells_were_made": "A learned potential (a NEP) cooled 6 melts of about 100 atoms (starting temperature 1200 K) at 0.7 K/ps, under 0.3 GPa, and another, PET-MAD, annealed them. VASP, in r²SCAN+rVV10 without spin, then relaxed each glass's atoms and volume at 0 K. The melts were cooled under a load, which was chosen to bring six trial glasses near their measured densities. So fast a quench leaves more disorder than a real glass has, and the composition may really crystallise or unmix.", "cell": "Number 3 of 6. One cell's values scatter about the glass's.", "atoms_in_the_cell": {"Ge": 25, "Se": 43, "Si": 32}, "structure": {"method": "A learned potential's quench, last relaxed in r²SCAN+rVV10 by our DFT code.", "cubic_cell_side_angstrom": 13.763, "positions_angstrom": {"Ge": [[1.86, 11.79, 2.4], [2.6, 10.26, 4.1], [3.43, 1.34, 0.6], [12.22, 13.37, 1.97], [0.77, 13.23, 6.43], [1.94, 8.98, 6.07], [2.55, 6.6, 6.3], [8.15, 2.81, 11.88], [6.5, 9.31, 8.7], [9.55, 2.06, 8.14], [3.99, 6.24, 2.23], [5.67, 1.85, 1.51], [11.49, 1.19, 11.98], [0.18, 1.25, 2.79], [11.57, 3.37, 13.12], [5.08, 12.86, 6.61], [0.63, 3.29, 8.86], [7.83, 1.85, 0.39], [3.08, 6.54, 8.74], [0.01, 1.76, 11.0], [8.64, 13.29, 0.28], [12.63, 5.87, 0.97], [4.86, 11.06, 4.66], [9.33, 0.9, 10.8], [12.3, 8.52, 0.74]], "Se": [[1.85, 1.68, 7.18], [11.54, 0.46, 7.74], [5.52, 8.84, 3.91], [8.66, 3.08, 4.2], [0.24, 5.83, 2.96], [13.41, 8.82, 6.75], [7.55, 8.64, 6.7], [10.63, 13.75, 3.73], [10.87, 6.79, 2.44], [7.72, 6.66, 3.29], [1.89, 13.74, 4.0], [7.6, 5.59, 9.37], [13.62, 10.8, 13.26], [1.51, 0.06, 11.75], [13.48, 11.14, 9.75], [6.18, 1.93, 7.47], [4.85, 0.98, 10.59], [11.07, 3.75, 9.12], [8.11, 13.22, 5.86], [12.73, 9.57, 2.95], [4.26, 12.12, 12.74], [5.82, 4.15, 2.05], [8.0, 9.19, 10.58], [4.45, 8.31, 11.6], [10.82, 10.52, 5.76], [8.18, 12.73, 11.75], [11.33, 3.0, 1.72], [8.65, 10.47, 3.04], [1.0, 7.25, 9.89], [2.92, 3.45, 4.17], [1.48, 5.2, 12.64], [6.28, 11.81, 8.66], [5.81, 5.04, 5.85], [12.97, 2.43, 4.68], [6.01, 0.66, 3.53], [2.84, 12.29, 7.95], [11.12, 7.24, 9.46], [8.46, 6.3, 13.31], [10.25, 9.44, 13.51], [6.81, 9.69, 0.25], [5.13, 4.78, 12.38], [2.91, 9.35, 0.78], [0.53, 5.26, 6.5]], "Si": [[3.64, 12.77, 1.12], [8.46, 12.11, 7.84], [7.01, 4.62, 3.95], [9.01, 5.71, 1.67], [13.42, 11.33, 1.75], [9.07, 3.35, 1.93], [6.47, 3.98, 10.64], [2.7, 10.0, 8.15], [11.24, 11.15, 10.31], [9.51, 11.94, 4.52], [0.23, 3.26, 12.93], [2.06, 4.68, 2.23], [9.99, 9.26, 9.46], [5.4, 12.39, 2.67], [3.04, 4.12, 9.29], [1.11, 3.24, 5.61], [9.28, 9.99, 7.34], [0.6, 9.24, 8.79], [10.22, 13.06, 9.14], [7.3, 11.58, 1.53], [5.09, 2.82, 9.16], [3.97, 5.61, 4.61], [9.79, 5.42, 10.05], [9.68, 4.64, 12.25], [3.13, 3.96, 11.59], [3.19, 1.61, 12.01], [11.38, 11.24, 12.68], [4.27, 8.63, 9.34], [3.48, 8.46, 2.89], [11.02, 13.33, 13.67], [1.41, 2.64, 1.18], [4.68, 9.96, 13.24]]}}, "density": {"method": "The volume that VASP's r²SCAN+rVV10 gave after the learned potential's quench.", "known_error": "It was about 4% under the measured density in 32 chalcogenide glasses and films.", "g_per_cm3": 3.89}, "thermal_conductivity": {"method": "Calculated by the harmonic theory of Allen and Feldman, in r²SCAN+rVV10 without spin, by our plane-wave PAW DFT code. That relaxed the cell's atoms again at its volume, to 0.003 eV/Å, and found its force constants by perturbation theory, at 300 eV and Γ. They were interpolated to 4×4×4 wavevectors, with the long-ranged forces of the Born charges. A mode's diffusivity sums its couplings to the others by the heat flux, and we gave that sum's delta function a Gaussian's standard deviation of 0.53 meV, which is four spacings of the lower half of the modes. The modes have Bose–Einstein statistics, and the structure is frozen at every temperature. Anharmonicity, the long free paths of sound waves, any electrons' heat and a film's interfaces are left out.", "known_error": "It usually reads low, and it failed its check on changes. For about 35 chalcogenide glasses and films at room temperature, it gave a median of about 0.75 of the measured value, and 0.6 to 1.15 for eight in ten. Most bulk selenides read about 0.7, as did Ge₂Sb₂Te₅, the best-measured film, while one laboratory's films and two Te-rich glasses mostly read high. It followed the changes among bulk Ge–Ga–Se glasses, but among like tellurides it did worse than assuming none. Other temperatures are unchecked, and many such glasses soften or crystallise below 600 K.", "at_300_k_w_per_m_k": 0.216, "along_x_y_and_z_at_300_k_w_per_m_k": [0.229, 0.223, 0.197], "by_temperature_w_per_m_k": {"100 K": 0.181, "150 K": 0.2, "200 K": 0.209, "250 K": 0.213, "300 K": 0.216, "400 K": 0.219, "500 K": 0.221, "600 K": 0.222}}, "dielectric_response": {"method": "Perturbation theory in r²SCAN+rVV10 by our DFT code, on one shifted k-point, with the ions' part from the harmonic modes at Γ. One soft mode can dominate that part in a cell.", "known_error": "These weren't checked against measurements, and defect levels in a quenched cell's gap can inflate them. In 99 chalcogenide cells the electronic constant was a median 6% above that of a method in VASP, and the static one 9%. In this cell, the program warned that the k-points may be too few for this response.", "electronic_dielectric_constant": 10.4, "static_dielectric_constant": 17.4, "mean_born_charges_e": {"Ge": 1.06, "Se": -1.65, "Si": 1.39}}, "run_times": ["r²SCAN+rVV10 relaxation, perturbation theory with a field and Allen–Feldman sums in our DFT code (100 atoms): 776 s on 16 vCPUs (AMD EPYC)."]}